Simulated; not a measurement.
{"material": "amorphous Al₀.₇Si₀.₃O₁.₂N₀.₃ on monolayer WSe₂", "family": "amorphous insulators on monolayer channels", "design": {"channel": "WSe2", "host": "Al", "guest": "Si", "share": 0.3, "nitrogen": 0.2}, "what": "one periodic stack of amorphous Al₀.₇Si₀.₃O₁.₂N₀.₃ and monolayer WSe₂, with two interfaces", "formula": "Al42W12H8N18O76Se24Si18", "method": "A stack is periodic, with one perfect trigonal prismatic sheet of 12 formula units between the two faces of a film of the insulator. The film was melted and quenched alone by the learned potential PET-MAD, with every mass set to 25 u, and four hydrogens on each face, which extra anions balance (two H₂O in an oxide). Restraints kept it within 21 Å, the anions apart, and each hydrogen on an anion near its face. That potential, with D3's dispersion, laid the sheet on the film and set the stack's height. Then r²SCAN+rVV10 relaxed its atoms for up to about eight steps at Γ, and r²SCAN at one other k-point lined up the sheet and the film's middle by the potentials at their atoms. The insulator's edges are medians over 6 cells of the glass alone, which PET-MAD quenched and r²SCAN relaxed. They are from PBE0 with 1/ε∞ of exact exchange, in one snapshot of PET-MAD's zero-point and 300 K vibrations. The sheet is cut from the 2H crystal, as r²SCAN+rVV10 relaxes that. Its edges are the free sheet's in HSE06, each moved as spin–orbit coupling moves r²SCAN's. The code is our DFT code, but for the crystal, the spin–orbit shifts and the glass's ε∞, which are VASP's. VASP is version 6.6.1, in our patched build r9 for the channel, and our patched build r10 for the permittivity. Stacks and cells of the glass are tested by their structures, with limits of our own, and those that fail are left out of the means. A stack fails if its film flew apart in the melt, if its film is polarised, if it holds a molecule of N₂, or if it partly crystallised. A cell of the glass fails for either of the last two reasons, and also counts as partly crystallised if neighbouring cations' bond-order vectors q₆ overlap by over 0.5 on average. One with a bond between two anions is also run in r²SCAN on 2×2×2 k-points, and fails unless it has a gap of at least 0.5 eV there. Any that fail several tests are counted under only one. The method's own check against measurements was made without these tests. A film counts as polarised if its ions' formal charges, such as −2 for O, add up to a dipole of over 15 e Å, or if its potential varies by over 1 eV with depth. That potential is r²SCAN's at the atoms, less the bulk glass's, averaged over each of six layers 3 Å deep, and without the part that the two surfaces share in the median of this design's films. PET-MAD gives forces in two ways, as the gradient of its energy and by a quicker direct prediction, which needn't agree with it. The glass alone was quenched with the gradient. The stacks, and the glasses in the method's own check against measurements, were quenched with the direct forces.", "check_against_measurements": {"summary": "This method failed its check, against 20 barriers for holes by photoemission on MoS₂ and WS₂ of one or more layers. A change of insulator was 1.31 eV off (root mean square), where 0.5 was allowed and predicting no change gives 1.28. The values were 1.0 eV off, and the worst, one each of TiO₂ and ZnO, 2.5 eV. Three changes of channel on silica were 0.95 eV off, against 0.57. Six conduction edges by internal photoemission were from 0.4 eV too low to 1.4 eV too high. These figures are from before hydrogen was tethered to the anions in the melt. The channel's gap, which the barrier for electrons subtracts, is unchecked, as are the density, the permittivity and the bonds.", "properties": {}}, "caveats": ["A stack has a gap if r²SCAN gives it over 0.3 eV at its one k-point. The others are averaged in, and the mean is unsound if they are the majority.", "By our own rule, a cell is partly crystallised if its cations' strongest Bragg peak is over half a perfect crystal's. Glassy ones have 0.15 to 0.4 of it, and some lie between.", "The hybrid's gaps of these glasses can miss those of real films by about 2 eV either way. Silica's is 9.9 eV against a measured 8.9 (Afanas'ev and Stesmans, 2000).", "The quick quench leaves defects in some films, such as molecules of water, or silicon with under four anions."], "caution": "Some of these results are doubtful; see the notes after them.", "this_stack": {"electron_barrier_ev": 1.487, "hole_barrier_ev": 3.337, "r2scan_gap_at_one_k_point_ev": 2.252}, "mean_of_all_stacks": {"electron_barrier_ev": 1.739, "hole_barrier_ev": 3.08, "percent_with_a_gap": 100.0}, "stacks_in_the_mean": "7 of 16", "partly_crystallised": false, "strongest_bragg_peak_of_the_cations": 0.213, "closest_pair_across_without_hydrogen": {"atoms": "Se–O", "angstrom": 2.79}, "hydrogens_on_no_anion": 0, "oxygens_with_two_or_more_hydrogens": 0, "silicons_with_under_four_anions": 0, "quench_ps": 14.1, "structure_from_learned_potential": {"lattice_angstrom": [[11.424, 0.0, 0.0], [-5.712, 9.894, 0.0], [0.0, 0.0, 26.788]], "sites_fractional": [["W", 0.1677, 0.6865, 0.0605], ["Se", 0.8348, 0.3553, 0.9972], ["Se", 0.8359, 0.3547, 0.12], ["W", 0.3336, 0.0189, 0.0604], ["Se", 0.0007, 0.6879, 0.9993], ["Se", 0.9999, 0.6857, 0.1227], ["W", 0.1669, 0.1863, 0.0601], ["Se", 0.8343, 0.8514, 0.9981], ["Se", 0.8328, 0.8542, 0.1226], ["W", 0.3341, 0.52, 0.0607], ["Se", 0.0016, 0.186, 0.9971], ["Se", 0.9991, 0.1859, 0.1211], ["W", 0.4995, 0.8524, 0.0598], ["Se", 0.1691, 0.5214, 0.9982], ["Se", 0.1658, 0.5183, 0.1223], ["W", 0.5009, 0.3541, 0.0602], ["Se", 0.1659, 0.0181, 0.9989], ["Se", 0.1675, 0.0205, 0.1227], ["W", 0.6668, 0.6862, 0.0605], ["Se", 0.3339, 0.3539, 0.9984], ["Se", 0.3336, 0.3525, 0.1225], ["W", 0.8338, 0.0192, 0.0591], ["Se", 0.5002, 0.6856, 0.9981], ["Se", 0.5004, 0.6872, 0.1225], ["W", 0.6674, 0.1866, 0.0589], ["Se", 0.3323, 0.852, 0.998], ["Se", 0.3341, 0.8529, 0.1226], ["W", 0.8328, 0.521, 0.0599], ["Se", 0.499, 0.1862, 0.9977], ["Se", 0.5017, 0.1868, 0.1216], ["W", 0.9994, 0.8531, 0.0612], ["Se", 0.6667, 0.5204, 0.9978], ["Se", 0.6667, 0.5195, 0.1228], ["W", 0.0017, 0.3529, 0.059], ["Se", 0.6662, 0.0187, 0.9971], ["Se", 0.6675, 0.0195, 0.1206], ["N", 0.1233, 0.9118, 0.6339], ["Si", 0.0457, 0.3662, 0.5338], ["O", 0.8192, 0.9884, 0.6097], ["O", 0.7296, 0.5246, 0.7999], ["O", 0.0422, 0.1814, 0.3371], ["O", 0.9884, 0.2038, 0.2364], ["Al", 0.8278, 0.1448, 0.2574], ["O", 0.8688, 0.8205, 0.7959], ["O", 0.3291, 0.835, 0.6716], ["N", 0.5277, 0.6038, 0.5732], ["Al", 0.1544, 0.0815, 0.607], ["Al", 0.9816, 0.489, 0.6211], ["Al", 0.9652, 0.7463, 0.6636], ["O", 0.8817, 0.0298, 0.8189], ["Al", 0.3466, 0.7374, 0.7287], ["Al", 0.4928, 0.6371, 0.6371], ["Si", 0.7232, 0.4945, 0.6391], ["O", 0.0356, 0.4603, 0.2971], ["Al", 0.8328, 0.0573, 0.549], ["N", 0.6389, 0.8413, 0.7855], ["Al", 0.1897, 0.0386, 0.8616], ["O", 0.9011, 0.4209, 0.3923], ["O", 0.5168, 0.2013, 0.2772], ["O", 0.5668, 0.4344, 0.4265], ["N", 0.2793, 0.9432, 0.3175], ["O", 0.7286, 0.7976, 0.8789], ["O", 0.4213, 0.368, 0.7391], ["Si", 0.3422, 0.4537, 0.7238], ["N", 0.9952, 0.9232, 0.3309], ["O", 0.7325, 0.6322, 0.3567], ["O", 0.5476, 0.4842, 0.2579], ["Si", 0.763, 0.8587, 0.8234], ["O", 0.4037, 0.7396, 0.5117], ["Si", 0.6049, 0.5249, 0.549], ["N", 0.726, 0.2029, 0.2215], ["Al", 0.0699, 0.4397, 0.7233], ["N", 0.5857, 0.7931, 0.6767], ["O", 0.2079, 0.8864, 0.7436], ["Al", 0.3675, 0.5987, 0.5513], ["Al", 0.8834, 0.3929, 0.3269], ["O", 0.9922, 0.3607, 0.4771], ["Al", 0.1535, 0.2465, 0.3917], ["Al", 0.4322, 0.2711, 0.3931], ["O", 0.8933, 0.342, 0.7356], ["O", 0.0398, 0.6648, 0.6233], ["O", 0.3509, 0.4662, 0.6598], ["Al", 0.5564, 0.3333, 0.4785], ["O", 0.6653, 0.6508, 0.7334], ["O", 0.949, 0.4081, 0.5649], ["N", 0.2049, 0.4443, 0.5576], ["O", 0.8722, 0.001, 0.3988], ["O", 0.1224, 0.1961, 0.4511], ["Al", 0.5062, 0.7876, 0.4569], ["Al", 0.8306, 0.8947, 0.4485], ["O", 0.7953, 0.6544, 0.6493], ["O", 0.0074, 0.767, 0.5414], ["Si", 0.573, 0.9465, 0.7971], ["Al", 0.2909, 0.0585, 0.7686], ["O", 0.4095, 0.6526, 0.4186], ["O", 0.4373, 0.8841, 0.7642], ["O", 0.6278, 0.1971, 0.6272], ["O", 0.128, 0.6629, 0.9128], ["Al", 0.6719, 0.9546, 0.6458], ["O", 0.0774, 0.7036, 0.8166], ["O", 0.2851, 0.7047, 0.2544], ["O", 0.4814, 0.3809, 0.3375], ["O", 0.5062, 0.163, 0.382], ["N", 0.2013, 0.0976, 0.5411], ["N", 0.9574, 0.6976, 0.7271], ["Al", 0.7538, 0.2764, 0.7784], ["Si", 0.3136, 0.0775, 0.5055], ["O", 0.6749, 0.272, 0.4651], ["Al", 0.5889, 0.1047, 0.5738], ["O", 0.2155, 0.4208, 0.382], ["O", 0.7126, 0.5989, 0.5], ["O", 0.8538, 0.5907, 0.8861], ["O", 0.0818, 0.885, 0.8856], ["O", 0.4487, 0.0769, 0.5343], ["O", 0.9429, 0.0028, 0.7118], ["O", 0.926, 0.5592, 0.4635], ["Al", 0.9155, 0.7653, 0.3681], ["Si", 0.2667, 0.5759, 0.3933], ["O", 0.5439, 0.9347, 0.8575], ["Al", 0.0739, 0.1238, 0.5073], ["O", 0.4983, 0.3765, 0.5291], ["O", 0.003, 0.6741, 0.3666], ["O", 0.6349, 0.2775, 0.7303], ["Al", 0.3333, 0.8207, 0.3103], ["O", 0.5316, 0.9395, 0.6065], ["O", 0.3745, 0.104, 0.8265], ["O", 0.1426, 0.0516, 0.7967], ["O", 0.2904, 0.6567, 0.3383], ["O", 0.3654, 0.6744, 0.6125], ["N", 0.238, 0.1753, 0.271], ["Al", 0.1167, 0.2414, 0.2759], ["Si", 0.0092, 0.5823, 0.4094], ["Al", 0.8981, 0.6891, 0.4921], ["O", 0.1612, 0.6307, 0.7372], ["N", 0.7589, 0.2145, 0.3128], ["Si", 0.9154, 0.0133, 0.3414], ["N", 0.3672, 0.1271, 0.7067], ["O", 0.9961, 0.2032, 0.5434], ["Al", 0.8541, 0.3709, 0.4593], ["Al", 0.9351, 0.0947, 0.6617], ["Al", 0.9812, 0.9909, 0.7713], ["N", 0.8741, 0.7632, 0.4352], ["Al", 0.4367, 0.2436, 0.8681], ["Si", 0.7458, 0.4649, 0.8518], ["O", 0.7082, 0.4901, 0.5797], ["O", 0.6902, 0.075, 0.3977], ["O", 0.1576, 0.6072, 0.4209], ["Al", 0.3811, 0.3536, 0.2837], ["Al", 0.2055, 0.5388, 0.2877], ["Si", 0.0924, 0.7242, 0.7588], ["O", 0.399, 0.192, 0.4601], ["Al", 0.8048, 0.66, 0.761], ["O", 0.6899, 0.1015, 0.7861], ["O", 0.7848, 0.1195, 0.675], ["O", 0.7842, 0.3504, 0.8364], ["O", 0.4881, 0.9373, 0.4569], ["O", 0.5211, 0.9626, 0.321], ["O", 0.7068, 0.0919, 0.5365], ["O", 0.7516, 0.4252, 0.2941], ["Al", 0.6814, 0.6256, 0.4304], ["N", 0.2725, 0.8279, 0.5711], ["Si", 0.6889, 0.0522, 0.3387], ["Al", 0.6477, 0.4956, 0.3158], ["O", 0.8254, 0.4332, 0.6537], ["O", 0.5762, 0.4015, 0.6649], ["N", 0.4117, 0.6193, 0.7408], ["Al", 0.7405, 0.2548, 0.6775], ["O", 0.2595, 0.4167, 0.2773], ["O", 0.2607, 0.1798, 0.3703], ["Al", 0.0301, 0.7124, 0.8779], ["Al", 0.1876, 0.3763, 0.6244], ["Al", 0.578, 0.1049, 0.4312], ["Al", 0.1813, 0.0306, 0.323], ["O", 0.2514, 0.9294, 0.48], ["O", 0.8938, 0.9797, 0.5054], ["O", 0.6519, 0.7731, 0.4491], ["O", 0.0808, 0.439, 0.6562], ["Si", 0.3732, 0.8191, 0.6145], ["Si", 0.1169, 0.7993, 0.5847], ["Si", 0.4977, 0.292, 0.7098], ["Si", 0.6758, 0.2605, 0.2698], ["Al", 0.2696, 0.9555, 0.6815], ["O", 0.5922, 0.3775, 0.8773], ["Al", 0.3596, 0.8792, 0.5079], ["O", 0.2822, 0.1885, 0.895], ["O", 0.1824, 0.3815, 0.7384], ["N", 0.1057, 0.193, 0.6355], ["Si", 0.5839, 0.7297, 0.7348], ["N", 0.7839, 0.0022, 0.3058], ["Al", 0.4506, 0.077, 0.3241], ["H", 0.2402, 0.1373, 0.2367], ["H", 0.6974, 0.195, 0.1855], ["H", 0.2737, 0.7266, 0.2207], ["H", 0.5771, 0.5095, 0.2239], ["H", 0.837, 0.0804, 0.8078], ["H", 0.1919, 0.6531, 0.8925], ["H", 0.7741, 0.7488, 0.889], ["H", 0.569, 0.0188, 0.874]]}, "structure_after_r2scan": {"lattice_angstrom": [[11.424, 0.0, 0.0], [-5.712, 9.894, 0.0], [0.0, 0.0, 26.788]], "sites_fractional": [["W", 0.1944, 0.7046, 0.0606], ["Se", 0.8619, 0.3734, 0.9969], ["Se", 0.8637, 0.3727, 0.1214], ["W", 0.3604, 0.037, 0.0605], ["Se", 0.0272, 0.706, 0.9994], ["Se", 0.0274, 0.704, 0.1234], ["W", 0.1954, 0.205, 0.0599], ["Se", 0.8626, 0.8701, 0.9982], ["Se", 0.8606, 0.8728, 0.1229], ["W", 0.3615, 0.538, 0.0606], ["Se", 0.0296, 0.2052, 0.9967], ["Se", 0.0282, 0.2051, 0.1213], ["W", 0.5271, 0.8708, 0.0598], ["Se", 0.1963, 0.54, 0.9978], ["Se", 0.1937, 0.5368, 0.1227], ["W", 0.5277, 0.3722, 0.06], ["Se", 0.1932, 0.0361, 0.9985], ["Se", 0.1954, 0.0394, 0.1232], ["W", 0.6944, 0.7047, 0.0605], ["Se", 0.3614, 0.3723, 0.9976], ["Se", 0.3611, 0.3711, 0.1229], ["W", 0.8624, 0.0384, 0.0591], ["Se", 0.5278, 0.7041, 0.9977], ["Se", 0.5278, 0.7052, 0.1227], ["W", 0.6957, 0.2054, 0.0595], ["Se", 0.3593, 0.8701, 0.9976], ["Se", 0.3616, 0.8711, 0.1229], ["W", 0.8605, 0.5383, 0.0603], ["Se", 0.5265, 0.2041, 0.9977], ["Se", 0.528, 0.2052, 0.1217], ["W", 0.0278, 0.8717, 0.0615], ["Se", 0.6944, 0.5386, 0.9978], ["Se", 0.6937, 0.5378, 0.123], ["W", 0.0288, 0.3718, 0.0592], ["Se", 0.6941, 0.0376, 0.997], ["Se", 0.6957, 0.0369, 0.121], ["N", 0.1174, 0.9068, 0.6335], ["Si", 0.039, 0.3611, 0.534], ["O", 0.8128, 0.9805, 0.6091], ["O", 0.7324, 0.5184, 0.8019], ["O", 0.0348, 0.1763, 0.3367], ["O", 0.9784, 0.1967, 0.2357], ["Al", 0.8192, 0.1416, 0.2568], ["O", 0.8614, 0.8175, 0.7975], ["O", 0.3222, 0.828, 0.6716], ["N", 0.5222, 0.5985, 0.5736], ["Al", 0.1499, 0.0776, 0.607], ["Al", 0.9744, 0.4841, 0.6212], ["Al", 0.9562, 0.7436, 0.6643], ["O", 0.8808, 0.0341, 0.8122], ["Al", 0.3363, 0.7293, 0.7293], ["Al", 0.4869, 0.631, 0.6377], ["Si", 0.7164, 0.4886, 0.6394], ["O", 0.0266, 0.454, 0.2965], ["Al", 0.826, 0.0509, 0.5487], ["N", 0.6303, 0.8363, 0.7867], ["Al", 0.184, 0.034, 0.8615], ["O", 0.8947, 0.4141, 0.3923], ["O", 0.5084, 0.196, 0.277], ["O", 0.5597, 0.4292, 0.4265], ["N", 0.2705, 0.9383, 0.317], ["O", 0.7353, 0.8311, 0.8814], ["O", 0.4136, 0.3623, 0.7389], ["Si", 0.3343, 0.4478, 0.7239], ["N", 0.9867, 0.9177, 0.3307], ["O", 0.7232, 0.6262, 0.3573], ["O", 0.5388, 0.4804, 0.2588], ["Si", 0.7613, 0.8657, 0.823], ["O", 0.3969, 0.7324, 0.5113], ["Si", 0.5988, 0.5192, 0.5494], ["N", 0.7216, 0.2048, 0.2212], ["Al", 0.0609, 0.433, 0.7233], ["N", 0.5816, 0.7865, 0.6771], ["O", 0.2023, 0.8809, 0.7433], ["Al", 0.3614, 0.5923, 0.5514], ["Al", 0.8752, 0.3878, 0.3266], ["O", 0.9867, 0.3561, 0.477], ["Al", 0.146, 0.2419, 0.3912], ["Al", 0.4238, 0.2647, 0.3932], ["O", 0.8833, 0.3344, 0.7349], ["O", 0.0314, 0.6594, 0.624], ["O", 0.3433, 0.4607, 0.6601], ["Al", 0.5509, 0.329, 0.4786], ["O", 0.6577, 0.644, 0.7364], ["O", 0.9424, 0.4037, 0.5649], ["N", 0.198, 0.4386, 0.5578], ["O", 0.8648, 0.9949, 0.3985], ["O", 0.1171, 0.1937, 0.451], ["Al", 0.5, 0.7828, 0.4565], ["Al", 0.824, 0.8887, 0.4484], ["O", 0.7869, 0.6488, 0.649], ["O", 0.001, 0.7603, 0.5414], ["Si", 0.5635, 0.942, 0.7972], ["Al", 0.286, 0.0536, 0.7683], ["O", 0.4033, 0.6509, 0.417], ["O", 0.4275, 0.8755, 0.7644], ["O", 0.6227, 0.1908, 0.6279], ["O", 0.1405, 0.6742, 0.912], ["Al", 0.6664, 0.9475, 0.6458], ["O", 0.0711, 0.6982, 0.8166], ["O", 0.2754, 0.7003, 0.2538], ["O", 0.4723, 0.3739, 0.3377], ["O", 0.4982, 0.1569, 0.3818], ["N", 0.195, 0.0935, 0.541], ["N", 0.9498, 0.696, 0.7279], ["Al", 0.7445, 0.2706, 0.7786], ["Si", 0.3076, 0.073, 0.5057], ["O", 0.6684, 0.2666, 0.4646], ["Al", 0.5826, 0.0991, 0.5741], ["O", 0.2079, 0.4166, 0.382], ["O", 0.7057, 0.5923, 0.5], ["O", 0.8581, 0.5765, 0.8884], ["O", 0.072, 0.8802, 0.885], ["O", 0.4419, 0.0732, 0.5355], ["O", 0.9382, 0.9881, 0.7089], ["O", 0.9182, 0.5527, 0.4633], ["Al", 0.9075, 0.7593, 0.3676], ["Si", 0.2591, 0.5722, 0.3926], ["O", 0.5307, 0.9373, 0.8569], ["Al", 0.068, 0.1202, 0.5069], ["O", 0.4914, 0.3711, 0.5293], ["O", 0.993, 0.6662, 0.3659], ["O", 0.6272, 0.2732, 0.7304], ["Al", 0.3238, 0.8156, 0.3094], ["O", 0.5251, 0.9328, 0.6064], ["O", 0.3709, 0.1014, 0.8256], ["O", 0.1372, 0.0453, 0.796], ["O", 0.2793, 0.6513, 0.3376], ["O", 0.3599, 0.6683, 0.6124], ["N", 0.2303, 0.1716, 0.2708], ["Al", 0.1075, 0.2362, 0.2748], ["Si", 0.0011, 0.5763, 0.4091], ["Al", 0.8909, 0.683, 0.4922], ["O", 0.1512, 0.6237, 0.7368], ["N", 0.7492, 0.2093, 0.3128], ["Si", 0.9072, 0.0082, 0.3408], ["N", 0.3599, 0.1213, 0.7058], ["O", 0.9887, 0.198, 0.5433], ["Al", 0.8479, 0.3647, 0.4591], ["Al", 0.9294, 0.0862, 0.6611], ["Al", 0.9772, 0.9819, 0.7692], ["N", 0.868, 0.7574, 0.4351], ["Al", 0.4337, 0.2386, 0.8683], ["Si", 0.7455, 0.4562, 0.8541], ["O", 0.7017, 0.4829, 0.5798], ["O", 0.6807, 0.0674, 0.3972], ["O", 0.1501, 0.6026, 0.421], ["Al", 0.3724, 0.3499, 0.2837], ["Al", 0.1964, 0.5343, 0.2865], ["Si", 0.0848, 0.7196, 0.759], ["O", 0.3931, 0.1872, 0.4603], ["Al", 0.7985, 0.6551, 0.7638], ["O", 0.6806, 0.0949, 0.7833], ["O", 0.7807, 0.1127, 0.6746], ["O", 0.7777, 0.3375, 0.8376], ["O", 0.482, 0.9327, 0.4577], ["O", 0.5121, 0.9565, 0.3203], ["O", 0.7007, 0.0871, 0.5367], ["O", 0.7428, 0.4208, 0.2947], ["Al", 0.6751, 0.6196, 0.4299], ["N", 0.2651, 0.8203, 0.5711], ["Si", 0.6797, 0.0463, 0.3382], ["Al", 0.638, 0.49, 0.316], ["O", 0.8184, 0.4277, 0.654], ["O", 0.5685, 0.3958, 0.6646], ["N", 0.4043, 0.6137, 0.7411], ["Al", 0.7361, 0.2487, 0.6781], ["O", 0.2507, 0.4123, 0.2771], ["O", 0.2522, 0.173, 0.3708], ["Al", 0.0289, 0.7083, 0.8788], ["Al", 0.1801, 0.3705, 0.6246], ["Al", 0.5699, 0.0989, 0.4307], ["Al", 0.1731, 0.0258, 0.3228], ["O", 0.246, 0.9251, 0.4799], ["O", 0.8886, 0.975, 0.505], ["O", 0.6452, 0.7668, 0.4491], ["O", 0.0731, 0.4333, 0.6562], ["Si", 0.3667, 0.8122, 0.6146], ["Si", 0.1097, 0.7928, 0.5851], ["Si", 0.49, 0.2858, 0.7095], ["Si", 0.6674, 0.2568, 0.2697], ["Al", 0.2632, 0.9489, 0.6812], ["O", 0.59, 0.3708, 0.8783], ["Al", 0.352, 0.8722, 0.5079], ["O", 0.2788, 0.1836, 0.8947], ["O", 0.1743, 0.3764, 0.7384], ["N", 0.0996, 0.1878, 0.6354], ["Si", 0.5775, 0.7241, 0.7358], ["N", 0.7765, 0.9987, 0.3054], ["Al", 0.442, 0.0715, 0.3236], ["H", 0.2351, 0.1346, 0.2367], ["H", 0.6957, 0.2022, 0.1853], ["H", 0.2661, 0.722, 0.2198], ["H", 0.5664, 0.517, 0.2258], ["H", 0.8362, 0.0836, 0.7999], ["H", 0.2137, 0.679, 0.8927], ["H", 0.8085, 0.8316, 0.8999], ["H", 0.5826, 0.0206, 0.8749]]}, "definitions": "The barrier for holes is the channel's valence edge less the insulator's, and that for electrons is the insulator's conduction edge less the channel's. By our own rule, the glass's valence edge passes over one filled level for every 20 anions, which in oxides usually puts it 0.2 to 0.7 eV under the highest, and with nitrogen can put it further. Its conduction edge passes over up to as many empty levels that are spread over fewer than ten atoms.", "notes_on_the_results": {"caveats": ["The barriers rest on the dipoles of the film's faces, which the potential and the assumed amount of hydrogen set, and the standard errors leave that out. The potential feels no long-range field, and nothing keeps a film unpolarised. So a stack's barriers are for the film's middle, between faces whose own can differ by up to 1 eV in the stacks that count. An insulator that is grown on a sheet may meet it quite differently, and its screening of the sheet's gap isn't included."]}, "run_times": ["r²SCAN and HSE06 on the channel in our DFT code, 2 runs (3 to 12 atoms): 24 to 45 s each on 16 vCPUs (AMD EPYC, Intel Xeon).", "melt and quench of the film with PET-MAD, 16 runs (162 atoms): 1,344 to 4,142 s each on 4 vCPUs (AMD EPYC, Intel Xeon).", "relaxation of the sheet on the film with PET-MAD and D3, 16 runs (198 atoms): 381 to 976 s each on 4 vCPUs (AMD EPYC).", "r²SCAN+rVV10 relaxation of the stack in our DFT code, 16 runs (198 atoms): 73 to 324 s each on 16 vCPUs (AMD EPYC, Intel Xeon).", "melt, quench and vibrations of the glass with PET-MAD, on its energy's gradient, 6 runs (125 atoms): 3,963 to 4,292 s each on 4 vCPUs (AMD EPYC).", "r²SCAN relaxation of the glass in our DFT code, 6 runs (125 atoms): 87 to 322 s each on 16 vCPUs (AMD EPYC).", "levels of the glass in our DFT code, once with HSE06 and twice with dielectric-dependent PBE0, 6 runs (125 atoms): 143 to 251 s each on 16 vCPUs (AMD EPYC, Intel Xeon)."]}